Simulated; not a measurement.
{"formula": "AuTiS2", "space_group": "R-3m", "property": "plasma frequency and Fermi velocity", "method": {"name": "r²SCAN", "program": "The DFT code and BoltzTraP2 26.3.1", "known_error": "In our tests on 28 metals, its plasma frequencies missed the measured ones by 13% in the median and were mostly too high, most of all in the magnets Fe and FeSn, at 1.7 and 2.6 times the measured."}, "notes": ["BoltzTraP2 interpolated the bands from 319 irreducible k-points. The sums over the Fermi surface are at 300 K, without spin–orbit coupling. The plasma frequency is Drude's, unscreened. All electrons are taken to have one mean free path λ, which isn't calculated. Correlations that make electrons heavier are left out."], "structure": {"cell": {"a": 3.403, "c": 22.563}, "sites": [["Au", "3a", 0, 0, 0], ["Ti", "3b", 0, 0, 0.5], ["S", "6c", 0, 0, 0.1031]], "relaxed_in": "r²SCAN", "starting_structure": "a calculated one from the Alexandria database"}, "values": {"plasma_frequency_eV": 3.73, "rms_fermi_velocity_1e5_m_per_s": 4.97, "resistivity_times_mean_free_path_1e-16_ohm_m2": 17.9, "lowest_plasma_frequency_eV": 3.6, "highest_plasma_frequency_eV": 3.98, "resistivity_times_mean_free_path_along_best_axis_1e-16_ohm_m2": 17.7, "resistivity_times_mean_free_path_along_worst_axis_1e-16_ohm_m2": 18.4}, "ground_state": {"method": "r²SCAN", "program": "dft", "energy_above_hull_meV_per_atom": 61, "magnetic_order": "none"}, "notes_on_the_results": {"notes": ["The plasma frequency is 3.60 eV in the ab plane and 3.98 along c, with a root mean square of 3.73. On their own k-mesh, these sums have 0.41 states per eV and atom at the Fermi level.", "The resistivity times λ is 17.7 × 10⁻¹⁶ Ω m² in the ab plane and 18.4 along c, with a harmonic mean of 17.9."]}, "run_times": {"this_property": ["r²SCAN single point with band energies, 3 runs (4 atoms, 722 k-points): from 10 s (bands at 104 k-points) to 13 s (bands at 319 k-points) on 4 vCPUs (AMD EPYC), summing to 34 s.", "BoltzTraP2, band interpolation and Boltzmann transport, 2 runs (4 atoms, 3 bands): 4 s (104 irreducible k-points) and 5 s (319 irreducible k-points) on 4 vCPUs (AMD EPYC).", "Together these used 2.9 vCPU-minutes."]}}